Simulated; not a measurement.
{"formula": "Ba2Pd6PtSi", "space_group": "C2/m", "property": "plasma frequency and Fermi velocity", "method": {"name": "r²SCAN", "program": "The DFT code and BoltzTraP2 26.3.1", "known_error": "In our tests on 28 metals, its plasma frequencies missed the measured ones by 13% in the median and were mostly too high, most of all in the magnets Fe and FeSn, at 1.7 and 2.6 times the measured."}, "notes": ["BoltzTraP2 interpolated the bands from 713 irreducible k-points. The sums over the Fermi surface are at 300 K, without spin–orbit coupling. The plasma frequency is Drude's, unscreened. All electrons are taken to have one mean free path λ, which isn't calculated. Correlations that make electrons heavier are left out."], "structure": {"cell": {"a": 11.801, "b": 5.554, "c": 8.4, "beta": 128.99}, "sites": [["Ba", "4i", 0.2715, 0, 0.8199], ["Pd", "4i", 0.2544, 0, 0.3898], ["Pd", "8j", 0.0178, 0.2488, 0.2896], ["Pt", "2a", 0, 0, 0], ["Si", "2d", 0, 0.5, 0.5]], "relaxed_in": "r²SCAN", "starting_structure": "a calculated one from the Alexandria database"}, "values": {"plasma_frequency_eV": 2.4, "rms_fermi_velocity_1e5_m_per_s": 4.25, "resistivity_times_mean_free_path_1e-16_ohm_m2": 39.1, "lowest_plasma_frequency_eV": 2.05, "highest_plasma_frequency_eV": 2.63, "resistivity_times_mean_free_path_along_best_axis_1e-16_ohm_m2": 32.7, "resistivity_times_mean_free_path_along_worst_axis_1e-16_ohm_m2": 51.0}, "ground_state": {"method": "r²SCAN", "program": "dft", "energy_above_hull_meV_per_atom": 73, "magnetic_order": "none"}, "notes_on_the_results": {"notes": ["The plasma frequency is 2.63 eV at 14° from c, 2.49 along b and 2.05 at 14° from the normal to the bc plane, with a root mean square of 2.40. On their own k-mesh, these sums have 0.26 states per eV and atom at the Fermi level.", "The resistivity times λ is 32.7 × 10⁻¹⁶ Ω m² at 16° from c, 37.8 along b and 51.0 at 16° from the normal to the bc plane, with a harmonic mean of 39.1."]}, "run_times": {"this_property": ["r²SCAN single point with band energies, 5 runs (10 atoms, 240 k-points): from 14 s (bands at 280 k-points) to 38 s (bands at 320 k-points) on 16 vCPUs, summing to 2.0 min.", "BoltzTraP2, band interpolation and Boltzmann transport, 3 runs (10 atoms): from 4 s (4 bands, 112 irreducible k-points) to 7 s (5 bands, 713 irreducible k-points) on 4 vCPUs (AMD EPYC), summing to 16 s.", "Together these used 34 vCPU-minutes."]}}